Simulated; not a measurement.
{"formula": "Co3RhPt12", "space_group": "P4/mmm", "property": "band gap", "method": {"name": "HSE06, without phonons or spin–orbit coupling", "program": "dft", "known_error": "In our tests HSE06 closed several narrow gaps, of up to 0.3 eV, and an optical one of 0.75 eV. A zero can also be false where the real crystal has a lower symmetry."}, "notes": ["The remaining notes are on the crystal's structure and ground state.", "r²SCAN puts the magnetic metals Cr, Fe and Co too low in energy beside many of their compounds, so one that has been made can seem unstable, most of all where that element is among its competing phases.", "The magnetic orders were compared without spin–orbit coupling, which is strong on Rh, and can change which is lowest.", "r²SCAN can give a metal moments that are too large, or that the real one lacks, and can choose the wrong order."], "values": {"band_gap_eV": 0.0}, "structure": {"cell": {"a": 3.88, "c": 15.536}, "sites": [["Co", "1a", 0, 0, 0], ["Co", "2g", 0, 0, 0.249], ["Rh", "1b", 0, 0, 0.5], ["Pt", "1c", 0.5, 0.5, 0], ["Pt", "1d", 0.5, 0.5, 0.5], ["Pt", "2h", 0.5, 0.5, 0.248], ["Pt", "4i", 0, 0.5, 0.1243], ["Pt", "4i", 0, 0.5, 0.3719]], "relaxed_in": "r²SCAN", "starting_structure": "a calculated one from the Alexandria database"}, "ground_state": {"method": "r²SCAN", "program": "dft", "energy_above_hull_meV_per_atom": 5, "band_gap_eV": 0.0, "band_gap_with_spin_orbit_eV": 0.0, "magnetic_order": "ferromagnetic"}, "notes_on_the_results": {"notes": ["Neither spin has a gap at the Fermi level in HSE06."]}, "run_times": {"this_property": ["HSE06 single point with band energies (16 atoms, 98 k-points, bands at 10 k-points, spin-polarised): 1.9 min on 32 vCPUs (Intel Xeon).", "HSE06 single point (16 atoms, 98 k-points, spin-polarised): 81 s on 16 vCPUs (Intel Xeon).", "Together these used 84 vCPU-minutes."]}}